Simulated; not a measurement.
{"formula": "Ca3PCl3", "space_group": "Pm-3m", "property": "Bader charges", "method": {"name": "r²SCAN+rVV10, with Bader's analysis of the density", "program": "our DFT code", "known_error": "In our tests on over 100 crystals, our DFT code's and VASP's mean charges of an element differed by 0.01 e in the median, and by about 0.3 e at most, in perchlorates, where our DFT code's match a calculation with all the electrons."}, "notes": ["A Bader charge is not an oxidation state: in a salt it's usually smaller, and in an alloy it also counts how the atoms share the space.", "Our own script averages the atoms' charges, and gives any maximum of the density on a bond between two like atoms of a non-metal or metalloid to those atoms.", "The remaining notes are on the crystal's structure and ground state.", "The gap in r²SCAN+rVV10 is typically 20 to 30% too narrow, by our tests."], "caution": "The crystal's structure or ground state is in some doubt; see the notes after the results.", "values": {"mean_charges_e": {"Ca": 1.52, "P": -2.02, "Cl": -0.85}, "mean_basin_volumes_Å3": {"Ca": 13.6, "P": 38.5, "Cl": 33.4}}, "structure": {"cell": {"a": 5.655}, "sites": [["Ca", "3c", 0, 0.5, 0.5], ["P", "1b", 0.5, 0.5, 0.5], ["Cl", "3d", 0.5, 0, 0]], "relaxed_in": "r²SCAN+rVV10", "starting_structure": "a measured one from the Crystallography Open Database"}, "ground_state": {"method": "r²SCAN+rVV10", "program": "our DFT code", "energy_above_hull_meV_per_atom": 0, "magnetic_order": "none"}, "notes_on_the_results": {"notes": ["The remaining notes are on the crystal's structure and ground state.", "Learned potentials relaxed some other structures of this formula and put them higher, and DFT didn't calculate them, so one may still be lower."]}, "run_times": {"this_property": ["Our DFT code, r²SCAN+rVV10 single point with Bader charges (7 atoms, 256 k-points): 6 s on 4 vCPUs (AMD EPYC)."]}}